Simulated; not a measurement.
{"formula": "TiNb3In", "space_group": "C2/m", "property": "optical response and colour of a metal", "method": {"name": "r²SCAN", "program": "dft", "known_error": "In our tests on 21 metals, its reflectance near 633 nm missed the measured one by 4 percentage points in the median, but by 19 to 28 in copper, TiN and AuAl₂, and in an earlier test by 38 in VN."}, "notes": ["The spectrum is that of independent particles, without local fields or spin–orbit coupling. The free electrons' damping isn't calculated, but taken as 0.1 eV. The transitions between bands are smeared by 0.1 eV, and their lifetimes, which would smooth peaks and dips, are left out.", "A reflectance is a flat surface's at normal incidence, and the colour is that of its mirror reflection in daylight. They and ε are means over polarisations. The film is free-standing and has that mean ε, and the sunlight is AM1.5G. The sphere is far smaller than the wavelength, and a value for a range is a mean over photon energy.", "The lowest plasmon is taken as the first energy at which ε₁ rises through zero with an ε₂ under 2, or under 5 if that zero is sharp. The strongest peak of energy loss can lie far higher. Over 8 eV ε₁ often grazes zero, so the plasmon can be many eV wide, and another zero could have counted. Its energy hasn't been tested against measurement."], "structure": {"cell": {"a": 14.151, "b": 4.764, "c": 5.781, "beta": 108.43}, "sites": [["Ti", "4i", 0.2114, 0, 0.3147], ["Nb", "4i", 0.2107, 0, 0.8094], ["Nb", "4i", 0.395, 0, 0.1126], ["Nb", "4i", 0.3986, 0, 0.6161], ["In", "2a", 0, 0, 0], ["In", "2c", 0, 0, 0.5]], "relaxed_in": "r²SCAN", "starting_structure": "a calculated one from the Alexandria database"}, "values": {"unscreened_plasma_energy_of_free_electrons_eV": 2.99, "least_unscreened_plasma_energy_over_polarisations_eV": 2.78, "polarisation_of_plasmon_and_onset": "in the direction in which the crystal conducts best", "lowest_plasmon_eV": 18.32, "interband_onset_eV": null, "reflectance_percent": {"450 nm": 53, "550 nm": 58, "633 nm": 59, "650 nm": 59}, "permittivity_at_633_nm": {"ε1": -1.1, "ε2": 27}, "interband_ε2": {"0.5 eV": 90, "0.75 eV": 65, "1 eV": 47, "1.25 eV": 39, "1.5 eV": 35, "2 eV": 27, "3 eV": 19, "5 eV": 11}, "plasmonic_quality_−ε1/ε2_at_633_nm": 0.04, "colour_CIELAB": {"L*": 81, "a*": 0, "b*": 4, "C*": 4}, "sunlight_absorbed_by_an_opaque_piece_percent": 38, "daylight_through_a_10_nm_film_percent": 18, "width_of_hyperbolic_range_eV": 0.0, "absorption_of_a_small_sphere_in_water_um2_per_um3": {"400 to 700 nm": 12, "700 to 1350 nm": 4.0}, "mean_interband_ε2_from_800_to_2500_nm": 52}, "ground_state": {"method": "r²SCAN", "program": "dft", "energy_above_hull_meV_per_atom": 85, "magnetic_order": "none"}, "notes_on_the_results": {"notes": ["The free electrons' plasma energy is 2.99 eV (3.4 at 3° from c, 2.8 along b and 2.8 nearly perpendicular to the bc plane). The plasmon is given for light polarised in the direction in which the crystal conducts best. That polarisation's ε₁ first rises through zero at 1.38 eV, but with an ε₂ of 30 that is too damped to count as a plasmon. The lowest zero that is sharp, or has little loss, is the plasmon at 18.32 eV.", "For light polarised in the direction in which the crystal conducts best, the ε₂ of the transitions between bands is already over 1 at 0.3 eV, the lowest energy that is looked at, so no onset is given. A clear window, in which it stays under 1 just above the plasmon, is looked for only where the plasmon lies under 5 eV.", "At 633 nm, by axis, ε is −6.7 + 31i at 7° from a, −0.08 + 24i along b and 3.4 + 28i nearly perpendicular to the ab plane. Depending on the polarisation, the reflectance runs from 56 to 63%, a contrast of 7 points.", "The absorption of a small sphere of it in water has no strong, clear peak between 0.5 and 5 eV, but rises to 47 μm² per μm³ by 5 eV. The sphere's plasmon needs ε₁ near −3.5 and a small ε₂.", "From 0.59 eV to 3.65 eV, ε₁ is negative for one polarisation and positive for another. But to count as hyperbolic it has to be larger in size than ε₂ in both, and no such range is 0.05 eV wide. Within that stretch it comes nearest at 1.26 eV, where ε is −11 + 39i along b and 13 + 46i at 46° from a."]}, "run_times": {"this_property": ["r²SCAN single point with independent-particle optics (10 atoms, 360 k-points, 160 bands, k·p interpolation between the k-points): 2.5 min on 16 vCPUs (Intel Xeon)."]}}